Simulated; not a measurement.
{"formula": "HfTi4Ta", "space_group": "C2/m", "property": "altermagnetism and spin splitting", "method": {"name": "r²SCAN", "program": "dft", "known_error": "Its classing of a given order agreed with a second analysis for all 137 antiferromagnets in our tests, so it is as sure as the calculated order and structure."}, "notes": ["The values leave out spin–orbit coupling.", "The remaining notes are on the crystal's structure and ground state.", "r²SCAN can give a metal moments that are too large, or that the real one lacks, and can choose the wrong order."], "caution": "The crystal's structure or ground state is in some doubt; see the notes after the results.", "values": {"is_altermagnet": false, "largest_spin_moment_within_a_sphere_μB": 0.95}, "structure": {"cell": {"a": 10.646, "b": 3.337, "c": 6.585, "beta": 108.18}, "sites": [["Hf", "2a", 0, 0, 0], ["Ti", "4i", 0.3261, 0, 0.1803], ["Ti", "4i", 0.3337, 0, 0.6468], ["Ta", "2c", 0, 0, 0.5]], "relaxed_in": "r²SCAN", "starting_structure": "a calculated one from the Alexandria database"}, "ground_state": {"method": "r²SCAN", "program": "dft", "energy_above_hull_meV_per_atom": 99, "magnetic_order": "antiferromagnetic"}, "notes_on_the_results": {"notes": ["In the calculated order, spins are opposed in half of the Ti2–Ti2 pairs at 2.75 Å and in half of the Ti1–Ti2 pairs at 2.86 Å. An element's sites are numbered as they come in the structure. The real crystal's pattern can be another.", "It isn't an altermagnet, since a translation takes one spin's atoms to the other's, which makes the two spins' bands the same at every k-point. None of the orders that were searched is one.", "The remaining notes are on the crystal's structure and ground state.", "In its magnetic order, a distortion strains the crystal by up to 1.7% and shifts atoms by up to 0.01 Å, which is averaged out in the structure that is given."]}}